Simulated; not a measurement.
{"formula": "Y5Mg4Ru4", "space_group": "I4/m", "property": "electric field gradients and quadrupole couplings", "method": {"name": "r²SCAN", "program": "dft", "known_error": "In our tests on 74 crystals, 83 quadrupole couplings of various elements lay typically 10% from the measured ones, and within 25% four times in five, though small ones can be far off."}, "notes": ["The gradients are for atoms at rest. Vzz is the tensor's principal value of largest size. A coupling is the size of eQVzz/h, for the isotope's tabulated quadrupole moment Q (Stone, IAEA, INDC(NDS)-0833, 2021). A site's number counts its element's sites in the structure's order."], "caution": "Some of these results are doubtful; see the notes after them.", "structure": {"cell": {"a": 11.552, "c": 4.152}, "sites": [["Y", "2a", 0, 0, 0], ["Y", "8h", 0.2952, 0.3695, 0], ["Mg", "8h", 0.1107, 0.5834, 0], ["Ru", "8h", 0.0578, 0.2374, 0]], "relaxed_in": "r²SCAN", "starting_structure": "a calculated one from the Alexandria database"}, "values": {"sites": {"Y1": {"Vzz_1e21_V_per_m2": 6.46, "asymmetry": 0.0}, "Y2": {"Vzz_1e21_V_per_m2": 1.77, "asymmetry": 0.72}, "Mg": {"Vzz_1e21_V_per_m2": 1.53, "asymmetry": 0.67, "Vzz_axis": "at right angles to c", "isotope": "25Mg", "quadrupole_coupling_size_MHz": 7.38, "highest_NQR_line_MHz": 2.06}, "Ru": {"Vzz_1e21_V_per_m2": -1.03, "asymmetry": 0.87, "isotope": "101Ru", "quadrupole_coupling_size_MHz": 11.4, "highest_NQR_line_MHz": 3.1}}}, "ground_state": {"method": "r²SCAN", "program": "dft", "energy_above_hull_meV_per_atom": 45, "magnetic_order": "none"}, "notes_on_the_results": {"notes": ["At Y1, Y2 and Ru, a coarser mesh of k-points may change the gradient by up to a quarter, or by 0.04 × 10²¹ V/m² where it is small.", "Where the asymmetry is near 1, Vzz's sign and axis say little."]}, "run_times": {"this_property": ["r²SCAN single point with electric field gradients, 2 runs (13 atoms): 9 s (324 k-points) and 12 s (640 k-points) on 16 vCPUs (AMD EPYC)."]}}